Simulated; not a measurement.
{"formula": "K3LiMn2Br9", "space_group": "P-3m1", "property": "orbital make-up of the electronic states", "method": {"name": "r²SCAN+U+rVV10 (U = 1.7 eV on Mn), with Löwdin's projections of the states", "program": "our DFT code", "known_error": "In our tests on eleven compounds of Cr to Ni, VASP's U, which acts on other orbitals than our DFT code's, gave the d states 1 to 9 points more of the valence edge, in one made the lowest empty state another band's, and moved the d states' centre up by up to 0.4 eV and the anion's p down by up to 0.6 in the five where those were compared, while another choice of orbitals often changes a share by 10 to 60% of itself."}, "notes": ["Our DFT code projects the states on free atoms' orbitals, made orthogonal by Löwdin's method, and our own script averages over energy, so counts and shares are approximate.", "A shell's centre is the mean energy of the middle 80% of its filled states, over all its element's atoms, and its marks are the means around their 10% and 90% points. Its count includes its share of the bonds, so a formally empty shell has one too.", "Energies are from the Fermi level, and states are counted down to −12 eV, or −17 for K 3p and Br 4p. A shell may have gaps between its marks, so its centre is a mean and needn't be a level. Weight in a distant band can pull a mark far out, and the centre too.", "The U lowers the filled states of the shell that it acts on and raises the empty ones, so these figures depend on its size.", "Densities of states are of both spins, and are converged to about 5%, except beside narrow peaks and in dips. Those at the Fermi level are averaged over about 0.1 eV, so beside a steep edge they take in its tail.", "The empty d shell of K isn't projected on, though those of Ca, Sr and Ba are. So the other atoms' figures take in part of that weight, and can read up to about a fifth higher than they would beside one of those three.", "The rest of the states lies in shells that aren't named, such as most elements' outer s, or in no orbital, as between the atoms. Most metals' empty p shells aren't projected on, so their neighbours' counts and shares take in part of that weight.", "These states are calculated without spin–orbit coupling, which would split Br 4p.", "The remaining notes are on the crystal's structure and ground state.", "r²SCAN+U+rVV10 can choose the wrong magnetic order, or give one to a crystal that really has none."], "caution": "The crystal's structure or ground state is in some doubt; see the notes after the results.", "values": {"filled_shells": {"K 3p": {"electrons_per_atom": 6.0, "centre_eV": -12.85, "lower_mark_eV": -12.9, "upper_mark_eV": -12.8}, "Mn 3d": {"electrons_per_atom": 5.2, "centre_eV": -3.9, "lower_mark_eV": -4.7, "upper_mark_eV": -1.7}, "Br 4p": {"electrons_per_atom": 5.6, "centre_eV": -1.99, "lower_mark_eV": -3.9, "upper_mark_eV": -0.7}}, "states_at_the_fermi_level_per_eV_per_atom": 0.12, "mean_states_per_eV_per_atom_in_ranges_from_the_fermi_level": {"−1.5 to 0 eV": 0.93, "−0.3 to 0 eV": 0.11, "0 to 0.3 eV": 0.21, "0 to 1.5 eV": 0.044}, "shares_at_the_fermi_level_percent": {"Br 4p": 74, "Mn 3d": 24, "the rest": 2}, "states_at_the_fermi_level_per_eV_per_atom_of_its_element": {"Mn 3d": 0.22, "Br 4p": 0.15}}, "structure": {"cell": {"a": 7.378, "c": 9.085}, "sites": [["K", "1a", 0, 0, 0], ["K", "2d", "1/3", "2/3", 0.3477], ["Li", "1b", 0, 0, 0.5], ["Mn", "2d", "1/3", "2/3", 0.826], ["Br", "3e", 0.5, 0, 0], ["Br", "6i", 0.167, 0.833, 0.6717]], "relaxed_in": "r²SCAN+U+rVV10 (U = 1.7 eV on Mn)", "starting_structure": "a calculated one from the Alexandria database"}, "ground_state": {"method": "r²SCAN+U+rVV10", "program": "our DFT code", "energy_above_hull_meV_per_atom": 54, "magnetic_order": "ferromagnetic"}, "notes_on_the_results": {"notes": ["Within 1.5 eV of the Fermi level the density of states, per eV and atom and averaged over about 0.1 eV, is highest (1.63) at −1.05 eV. It stays above half of that from −2.48 to −0.48 eV, which reaches beyond those 1.5 eV. Within 1.5 eV of the Fermi level it is lowest (0.000) at the upper end of that range.", "The remaining notes are on the crystal's structure and ground state.", "The electrons with a U may settle in several states, and this is the lowest that a search found in this cell.", "The ground state's Fermi level lies about 0.3 eV below a gap of about 2.9 eV, with 1 hole between them for every 15 atoms.", "The crystal comes out as a metal with its U, which suits insulators: a U favours moments, and an order of charges or orbitals that would open a gap can be missed."]}, "run_times": {"this_property": ["Our DFT code, r²SCAN+U+rVV10 single point with density of states (15 atoms, 144 k-points, 968-point k-mesh for the density of states, spin-polarised): 75 s on 16 vCPUs (Intel Xeon)."]}}